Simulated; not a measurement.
{"formula": "YNiIr2B", "space_group": "P4/mmm", "property": "Mössbauer parameters", "of": {"nucleus": "193Ir"}, "method": {"name": "r²SCAN", "program": "dft", "known_error": "These runs use's own PAW data, which differ from the ground state's."}, "notes": ["Spin–orbit coupling is left out, which can move the gradients at and beside Ir. In our tests it moved some heavy elements' by next to nothing, and Bi's in Bi₂Se₃ by over half."], "values": {"sites": {"Ir": {"isomer_shift_mm_per_s": 0.01, "quadrupole_splitting_mm_per_s": -3.14, "Vzz_1e21_V_per_m2": -18.9, "asymmetry": 0.7, "Vzz_axis": "at right angles to c (towards a neighbouring B)"}}}, "structure": {"cell": {"a": 4.177, "c": 4.06}, "sites": [["Y", "1a", 0, 0, 0], ["Ni", "1c", 0.5, 0.5, 0], ["Ir", "2e", 0, 0.5, 0.5], ["B", "1d", 0.5, 0.5, 0.5]], "relaxed_in": "r²SCAN", "starting_structure": "a calculated one from the Alexandria database"}, "ground_state": {"method": "r²SCAN", "program": "dft", "energy_above_hull_meV_per_atom": 51, "magnetic_order": "none"}, "notes_on_the_results": {"notes": ["The parameters are for atoms at rest. Velocities are for the γ ray of 73 keV. The splitting has the sign of eQVzz, for the ground level's tabulated quadrupole moment Q of +751 mb (Stone, IAEA, INDC(NDS)-0833, 2021).", "By Löwdin's projections in the DFT code, Ir's d orbitals hold 8.03 electrons, and dxy + dx²−y² − (dxz + dyz)/2 − dz² is +0.43, with z along the axis of Vzz. These counts move charge from anions to cations, so they compare only between sites with like neighbours, and to about 0.03 electron. A positive imbalance makes Vzz more positive, but uneven p orbitals, which aren't counted, often outweigh it.", "The isomer shift is against Ir metal, from the density at the nucleus by a straight line that is fitted to the measured shifts of 7 sites. So few sites make the known error itself unsure, and five of them are complex ions, which we calculated in salts of our own choice."]}, "run_times": {"this_property": ["r²SCAN single point with electric field gradients (5 atoms, 5,488 k-points): 74 s on 4 vCPUs (Intel Xeon).", "r²SCAN single point with electric field gradients on a coarser k-mesh as a check (5 atoms, 2,592 k-points): 19 s on 4 vCPUs (Intel Xeon).", "r²SCAN single point (5 atoms, 1,152 k-points): 13 s on 4 vCPUs (AMD EPYC).", "Together these used 7.1 vCPU-minutes."]}}